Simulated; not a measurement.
{"material": "amorphous SiO₂/largely crystalline HfO₂ with an oxide layer of Ra, at 3.6×10¹⁴ cations/cm²", "family": "thinner and thicker dipole layers between amorphous silica and largely crystalline hafnia", "design": {"dopant": "Ra", "codopant": null, "share": 50, "cations": 4}, "added_cations_1e14_per_cm2": {"Ra": 3.63}, "method": "Learned potentials made this structure. NEP89 quenched the two films, and PET-MAD relaxed them, and then, with every mass set to 25 u, melted the middle of the stack at 5000 K, held it at 3200 K for 4.5 ps, cooled it to 1400 K in 9 ps and then to 100 K, and relaxed it. r²SCAN at 500 eV (PAW, Γ point, dipole correction) then relaxed it for up to 12 steps, towards 0.12 eV/Å. Atoms tagged 0 stayed where the potentials put them, and those tagged 2 moved as one body. The undoped stacks' and crystalline oxides' values were calculated beforehand in the DFT code, with the same PAW files. A threshold shift is the vacuum step of a blank, which is the same stack with a layer of HfO₂, less this stack's. The blank's layer has as many cations as this one. What HSE06 adds to the blank is taken from a blank with eight. No cell was tested for whether bonds still join the silica to the hafnia.", "check_against_measurements": "At this dose the method failed its check. With La, Al and Y, mean shifts from the blank were 0.165 V off, where predicting no shift gives 0.166, though the three came out in the measured order. From the stack with no layer, which wasn't the check's zero, they were 0.05 V off. The measured values were interpolated or scaled from other doses, and the other elements and quantities are unchecked at this one. No measured shift was compared for Ra.", "limits": "There is no silicon channel, gate metal or fixed charge, and the layer was put at the interface by hand. The potentials have no explicit long-range electrostatics. PET-MAD's energies favour large dipoles more than r²SCAN's do, so it probably exaggerates differences between layers. The slab's free faces can set its gap. The melt's height is fixed by an assumed volume for each oxide, which the added thickness mostly repeats.", "note": "This is one small glass. Its step scatters from glass to glass by 0.6 to 1.2 V, depending on the layer, so only the mean of many is a prediction. A state's shares are as the DFT code divides it among the atoms, and another division would give other shares.", "zero_of_the_shifts": "The blank only adds HfO₂ to HfO₂, which should shift nothing, yet its vacuum step lies 0.21 ± 0.05 V from that of the stack with no layer, for an unknown cause. So the zero of these shifts is unsure by about that much, and those from the blank were mostly more negative than the measured ones.", "threshold_shift_of_all_cells_V": {"mean": -0.875, "standard_error": 0.082, "cells": 128, "mean_from_the_stack_with_no_layer": -0.662}, "r2SCAN": {"vacuum_step_hafnia_less_silica_eV": 0.599, "slab_gap_eV": 2.999, "highest_filled_state_shares": {"Si": 0.0, "O": 0.95, "Hf": 0.04, "Ra": 0.0}, "lowest_empty_state_shares": {"Si": 0.2, "O": 0.66, "Hf": 0.02, "Ra": 0.12}, "threshold_shift_V": -2.572, "largest_force_left_eV_per_angstrom": 0.102, "dopants": {"Ra": {"effective_coordination_number": 4.96, "oxygen_bond_angstrom": 2.715, "share_of_its_oxygens_on_Si": 0.28, "share_of_its_oxygens_on_Hf": 0.89}}, "Si_O_Si_bridges": 46, "oxygens_on_one_Si": 4, "O_O_bonds": 0}, "structure_from_the_learned_potentials": {"cell_angstrom": [10.5, 10.5, 28.0], "elements": "Si O O O O O Si Si Si O O Si O O O O Si O Si O O Si Si O O O Si O O Si O O Si Si O Si O Si O O Si Si Si O O O O O Si O O O O O O O O O Si O O O Si O Si O Si O O O Si O Hf Hf Hf O O O O O O O O O O O O Hf Hf Hf O O Hf Hf Hf O Hf Hf O Hf Hf O O O O O Hf O O O Hf Hf O Hf O O O Hf O Hf O O O O O O O O Hf O O O O O O Hf Hf Hf O Hf O O O O Ra O O O Ra O Ra Ra", "tags": "11100010111010010101100000010100011110001100100101010010101101101001010122221122211221111112112221212121112211112111221221111222221221212221112211111111", "positions_angstrom": [[2.58, 8.551, 13.16], [9.341, 7.775, 10.494], [5.415, 9.413, 10.166], [1.648, 9.165, 5.436], [3.771, 7.743, 5.058], [7.476, 1.032, 5.699], [1.169, 2.461, 12.712], [8.667, 5.42, 8.112], [6.34, 5.395, 11.435], [1.032, 0.874, 12.579], [6.432, 4.161, 10.362], [5.131, 8.196, 5.845], [0.184, 3.04, 13.785], [7.151, 5.95, 7.992], [3.136, 3.356, 7.001], [5.714, 6.844, 11.06], [9.757, 3.975, 6.09], [7.922, 5.8, 11.869], [4.71, 3.02, 6.973], [4.365, 2.73, 11.017], [1.709, 4.432, 9.139], [0.182, 9.459, 6.052], [2.316, 7.725, 5.754], [6.136, 0.165, 7.721], [9.752, 8.157, 5.714], [8.655, 4.036, 7.278], [6.038, 0.501, 6.161], [1.29, 8.908, 12.191], [9.465, 2.635, 5.284], [1.382, 4.595, 10.716], [4.958, 1.707, 6.035], [1.26, 6.576, 5.335], [10.224, 6.617, 5.899], [4.681, 8.111, 10.825], [2.559, 9.613, 14.4], [5.646, 2.754, 10.003], [10.093, 7.013, 15.591], [5.891, 5.716, 7.003], [1.317, 1.88, 8.303], [0.708, 3.971, 6.807], [6.43, 10.409, 9.317], [3.823, 3.837, 12.058], [0.189, 0.71, 8.461], [9.818, 6.382, 7.471], [9.255, 9.856, 11.987], [0.458, 9.828, 7.628], [9.933, 0.17, 5.336], [6.453, 1.351, 10.121], [9.016, 1.282, 6.052], [0.976, 3.113, 11.226], [6.062, 6.858, 5.829], [10.352, 0.022, 9.897], [9.345, 1.273, 7.673], [4.539, 5.926, 7.895], [3.583, 7.614, 9.742], [2.402, 7.455, 7.364], [2.094, 7.273, 14.039], [9.585, 5.311, 5.161], [0.202, 9.994, 12.77], [2.82, 4.97, 11.441], [4.741, 8.423, 7.416], [3.946, 8.433, 12.249], [9.266, 6.195, 10.885], [5.104, 2.772, 8.517], [9.218, 9.435, 10.413], [5.697, 9.625, 5.338], [1.774, 3.389, 7.872], [9.006, 5.209, 9.65], [5.662, 4.224, 6.403], [5.224, 4.677, 12.538], [3.788, 7.325, 8.171], [7.883, 9.728, 9.565], [4.572, 4.64, 22.502], [8.072, 9.893, 22.52], [6.322, 1.976, 21.406], [8.072, 0.861, 21.128], [2.813, 7.55, 19.368], [8.092, 2.278, 17.245], [6.324, 8.598, 22.89], [4.573, 3.387, 20.918], [8.076, 8.642, 20.935], [6.399, 10.067, 19.207], [2.839, 10.018, 18.677], [6.32, 5.788, 22.935], [6.319, 0.542, 22.942], [0.742, 2.37, 17.169], [6.305, 4.739, 18.886], [2.917, 6.225, 17.859], [4.611, 8.998, 18.782], [6.224, 6.296, 17.535], [9.885, 7.503, 19.151], [4.572, 0.86, 21.12], [9.724, 6.225, 17.57], [1.107, 3.572, 18.798], [4.571, 9.894, 22.517], [1.072, 0.861, 21.121], [1.072, 4.642, 22.508], [8.085, 3.66, 18.812], [4.574, 8.64, 20.934], [6.432, 0.945, 17.712], [8.07, 4.64, 22.506], [0.625, 10.035, 16.856], [2.822, 0.544, 22.938], [8.001, 7.547, 17.343], [4.527, 7.501, 17.413], [2.837, 4.775, 19.197], [2.824, 7.23, 21.415], [9.818, 3.348, 22.881], [1.127, 5.184, 17.326], [2.854, 2.314, 19.136], [4.545, 3.533, 18.748], [0.948, 8.542, 15.468], [9.825, 8.601, 22.891], [8.087, 8.905, 18.86], [1.557, 7.71, 17.212], [9.783, 2.216, 19.284], [8.072, 6.116, 21.122], [9.821, 1.979, 21.41], [8.146, 4.997, 17.15], [9.823, 7.231, 21.416], [2.824, 5.789, 22.935], [8.082, 10.252, 17.157], [5.063, 10.141, 17.055], [9.866, 10.063, 19.071], [6.325, 2.243, 19.298], [2.823, 3.349, 22.873], [1.067, 3.388, 20.924], [9.823, 0.544, 22.942], [2.822, 1.977, 21.404], [8.071, 3.388, 20.92], [4.396, 4.967, 17.164], [9.822, 5.789, 22.936], [1.074, 6.113, 21.122], [10.216, 9.662, 14.272], [1.072, 8.639, 20.934], [9.78, 1.007, 17.626], [1.072, 9.895, 22.516], [6.323, 7.231, 21.414], [6.321, 3.346, 22.875], [1.168, 8.989, 18.819], [9.821, 4.737, 19.017], [6.398, 6.254, 15.514], [4.573, 6.113, 21.117], [2.822, 8.601, 22.888], [2.956, 1.016, 16.31], [0.275, 5.675, 11.326], [2.832, 2.994, 13.096], [5.148, 2.43, 17.012], [6.725, 3.859, 15.167], [6.346, 7.536, 19.261], [1.316, 4.977, 14.776], [7.612, 8.394, 14.866]]}, "structure_after_r2SCAN": {"cell_angstrom": [10.5, 10.5, 28.0], "elements": "Si O O O O O Si Si Si O O Si O O O O Si O Si O O Si Si O O O Si O O Si O O Si Si O Si O Si O O Si Si Si O O O O O Si O O O O O O O O O Si O O O Si O Si O Si O O O Si O Hf Hf Hf O O O O O O O O O O O O Hf Hf Hf O O Hf Hf Hf O Hf Hf O Hf Hf O O O O O Hf O O O Hf Hf O Hf O O O Hf O Hf O O O O O O O O Hf O O O O O O Hf Hf Hf O Hf O O O O Ra O O O Ra O Ra Ra", "tags": "11100010111010010101100000010100011110001100100101010010101101101001010122221122211221111112112221212121112211112111221221111222221221212221112211111111", "positions_angstrom": [[3.135, 8.859, 13.194], [9.395, 7.864, 10.57], [5.561, 9.391, 10.0], [1.648, 9.165, 5.436], [3.771, 7.743, 5.058], [7.476, 1.032, 5.699], [1.314, 2.788, 12.928], [8.667, 5.42, 8.112], [6.464, 5.419, 11.379], [1.061, 1.21, 12.879], [6.553, 4.159, 10.319], [5.131, 8.196, 5.845], [0.478, 3.586, 14.005], [7.151, 5.95, 7.992], [3.136, 3.356, 7.001], [5.882, 6.826, 10.825], [9.757, 3.975, 6.09], [8.027, 5.816, 11.853], [4.71, 3.02, 6.973], [4.459, 2.802, 11.032], [1.713, 4.412, 9.14], [0.182, 9.459, 6.052], [2.316, 7.725, 5.754], [6.136, 0.165, 7.721], [9.752, 8.157, 5.714], [8.655, 4.036, 7.278], [6.038, 0.501, 6.161], [1.826, 9.292, 12.267], [9.465, 2.635, 5.284], [1.47, 4.677, 10.732], [4.958, 1.707, 6.035], [1.26, 6.576, 5.335], [10.224, 6.617, 5.899], [4.872, 8.115, 10.714], [3.336, 9.961, 14.372], [5.702, 2.793, 9.992], [11.324, 7.294, 15.967], [5.891, 5.716, 7.003], [1.317, 1.88, 8.303], [0.708, 3.971, 6.807], [6.563, 10.457, 9.315], [3.95, 3.969, 12.027], [0.189, 0.71, 8.461], [9.818, 6.382, 7.471], [9.662, 9.88, 12.166], [0.458, 9.828, 7.628], [9.933, 0.17, 5.336], [6.513, 1.4, 10.095], [9.016, 1.282, 6.052], [1.043, 3.268, 11.379], [6.062, 6.858, 5.829], [10.463, 0.083, 9.928], [9.345, 1.273, 7.673], [4.539, 5.926, 7.895], [3.652, 7.651, 9.735], [2.402, 7.455, 7.364], [2.766, 7.588, 14.113], [9.585, 5.311, 5.161], [0.621, 10.155, 12.959], [2.952, 5.063, 11.334], [4.741, 8.423, 7.416], [4.371, 8.562, 12.166], [9.344, 6.263, 10.885], [5.104, 2.772, 8.517], [9.38, 9.527, 10.592], [5.697, 9.625, 5.338], [1.774, 3.389, 7.872], [9.045, 5.288, 9.638], [5.662, 4.224, 6.403], [5.335, 4.806, 12.475], [3.788, 7.325, 8.171], [8.033, 9.883, 9.741], [5.962, 5.155, 22.771], [9.462, 10.408, 22.789], [7.712, 2.491, 21.674], [9.462, 1.376, 21.396], [4.167, 8.042, 19.609], [9.455, 2.758, 17.497], [7.713, 9.113, 23.158], [5.963, 3.902, 21.186], [9.466, 9.157, 21.203], [7.745, 10.564, 19.481], [4.214, 10.48, 18.871], [7.71, 6.302, 23.203], [7.708, 1.056, 23.21], [2.1, 2.886, 17.378], [7.675, 5.205, 19.206], [4.258, 6.714, 18.1], [6.002, 9.454, 19.031], [7.575, 6.698, 17.809], [11.284, 8.022, 19.434], [5.962, 1.375, 21.389], [11.038, 6.697, 17.906], [2.484, 4.068, 19.058], [5.961, 10.409, 22.786], [2.461, 1.376, 21.389], [2.462, 5.156, 22.776], [9.451, 4.125, 19.094], [5.964, 9.155, 21.202], [7.79, 1.448, 17.988], [9.46, 5.155, 22.774], [1.858, 10.515, 17.005], [4.212, 1.059, 23.207], [9.338, 8.02, 17.675], [5.907, 7.98, 17.653], [4.197, 5.28, 19.464], [4.213, 7.745, 21.683], [11.208, 3.863, 23.149], [2.48, 5.668, 17.615], [4.214, 2.805, 19.391], [5.909, 4.016, 19.004], [1.954, 8.924, 15.695], [11.215, 9.115, 23.159], [9.454, 9.406, 19.134], [2.91, 8.23, 17.374], [11.178, 2.705, 19.541], [9.462, 6.63, 21.391], [11.211, 2.494, 21.678], [9.495, 5.446, 17.468], [11.213, 7.746, 21.684], [4.214, 6.304, 23.204], [9.442, 10.743, 17.46], [6.532, 10.553, 17.235], [11.268, 10.565, 19.33], [7.72, 2.729, 19.575], [4.213, 3.864, 23.141], [2.457, 3.903, 21.192], [11.213, 1.058, 23.21], [4.212, 2.492, 21.672], [9.461, 3.903, 21.189], [5.766, 5.458, 17.487], [11.212, 6.304, 23.204], [2.463, 6.628, 21.39], [10.89, 9.709, 14.481], [2.462, 9.154, 21.202], [11.145, 1.501, 17.881], [2.462, 10.41, 22.785], [7.712, 7.746, 21.682], [7.711, 3.861, 23.143], [2.535, 9.461, 19.052], [11.187, 5.213, 19.335], [7.732, 6.665, 15.806], [5.963, 6.628, 21.385], [4.212, 9.116, 23.156], [4.278, 1.381, 16.614], [0.38, 5.803, 11.234], [3.002, 3.209, 13.138], [6.472, 2.87, 17.305], [8.446, 4.298, 15.348], [7.686, 8.026, 19.537], [2.295, 5.211, 15.095], [8.356, 9.074, 15.405]]}, "run_times": ["melt and quench of 2 cells with the learned potential PET-MAD, 64 runs (152 atoms): 1,861 to 4,522 s each on 4 vCPUs (AMD EPYC, Intel Xeon).", "r²SCAN relaxation, 128 runs (152 atoms): 225 to 1,373 s each on 16 vCPUs (AMD EPYC, Intel Xeon).", "HSE06 single point, 4 runs (152 atoms): 377 to 443 s each on 16 vCPUs (AMD EPYC)."]}